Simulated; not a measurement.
{"material": "A free film of monoclinic (P2₁/c) ZrO2 with (111) faces, 5 layers of cations thick, at its crystal's own lattice, bare", "series": ["A free film of a compound in the phase monoclinic (P2₁/c) with (111) faces, 5 layers of cations thick, at its crystal's own lattice, bare. What changes is the compound.", "A free film of ZrO2 with faces that come from the fluorite cube's {111}, 5 layers of cations thick, at its crystal's own lattice, bare. What changes is the phase and its face.", "A free film of ZrO2, about 1.5 nm thick, at its crystal's own lattice, bare. What changes is the phase and its face.", "A free film of monoclinic (P2₁/c) ZrO2 with (111) faces, at its crystal's own lattice, bare. What changes is the thickness.", "A free film of monoclinic (P2₁/c) ZrO2 with (111) faces, 5 layers of cations thick, bare. What changes is the strain.", "A free film of monoclinic (P2₁/c) ZrO2 with (111) faces, 5 layers of cations thick, at its crystal's own lattice, with both faces ended alike. What changes is the ending.", "A free film of monoclinic (P2₁/c) ZrO2 with (111) faces, 5 layers of cations thick, at its crystal's own lattice, bare. What changes is the cell, in which a larger one allows more reconstructions."], "method": "Plane-wave PAW DFT in VASP 6.6.1, with static nuclei and a 600 eV cutoff, on a neutral periodic film of Zr20O40 with 14 Å of vacuum and a dipole correction. It was cut from the crystal's r²SCAN+rVV10 structure (indexed on a cell of 5.130, 5.234 and 5.291 Å at 90.0°, 99.1° and 90.0°), with a face of 7.328 × 7.442 Å at 115.0°. Energies are on a 1×2 k-mesh that is shifted off Γ. Levels are on a 2×2 one with Γ, which can miss a band's edge, and so are HSE06's energies, as differences from r²SCAN+rVV10's. One-shot HSE06 is HSE06's energy and levels on r²SCAN+rVV10's orbitals, without self-consistency. There is no vibrational energy, substrate or electrode. The learned potential PET-MAD, with an electrostatic term of ours, relaxed 277 arrangements of a face on 1 cut between the layers of cations, with the inside held, and then 10 whole films. It also relaxed 4 starts made from the forms that like films take at another thickness or strain, in a smaller cell or in a like compound. With steps from PET-MAD, r²SCAN+rVV10 relaxed 1 structure. No larger cell was searched, and no other phase unless this film or a like one fell into it. Every atom was free, with no symmetry. The other functionals' values are single points on that structure and on its crystal's. By our own marks, a film keeps its phase if at most a twentieth of its middle layers' bonds break, as few are new, and as vectors they lie within 0.42 Å of the crystal's on average. A bond that moves by over 1.2 Å counts as broken.", "known_errors": ["r²SCAN+rVV10's bare surface energies, as means over Wulff shapes, against 17 measured on oxides, nearly all by calorimetry on powders: 28% off on average (our mark is 25%), and 7 are too large in size; the changes between them are 79% off (mark 50%), and 37 of 49 go the right way. This missed our marks. The measurements disagree too: monoclinic ZrO2 has 3.45 J/m² by its heat of solution (Radha et al., 2009), and 1.93 by that of adsorbing water (Drazin and Castro, 2015).", "r²SCAN+rVV10's shifts of the outer atoms, against 18 from diffraction on TiO2, Al2O3, MgO and ZnO: 64% off on average (our mark is 40%), and 12 are too large in size; 16 of 18 have the right sign. This missed our marks.", "The crystals' ionisation energies in HSE06, one-shot or self-consistent, against 9 from photoemission on oxides and GaN: 7% off on average (our mark is 10%), and 3 are too large in size; the changes between them are 71% off (mark 50%), and 24 of 27 go the right way. This missed our marks.", "A search with twice the effort, from another seed, found a lower form, by over 0.02 J/m², in 0 of 40 bare films that keep their phase. The largest gain was 0.00 J/m², or 0% of their mean surface energy.", "The records give the forms so found, but a film with no such start may have missed as much.", "In PBEsol, Quantum ESPRESSO's energies for each area differ from VASP's by 1.1% on average, in 82 of our bare films.", "On average over the 319 of our bare ZrO2 films that had both, one-shot HSE06 differs from self-consistent HSE06 by 0.2% in the energy for each area, +0.05 eV (+0.6%) in the ionisation energy and +0.12 eV (+2.4%) in the gap."], "thickness_at_the_crystal's_density_nm": 1.42, "r²SCAN+rVV10_phase": "Of the 56 bonds that its middle has as cut, it has broken 0, and it has made 0 new. As vectors they lie 0.06 Å from the crystal's. The coordination there is 6.7. So it keeps its phase.", "energies": {"about": "The film's energy over that of its crystal, for the area of its two faces, so it's their mean.", "surface_energy_J_per_m2": {"r²SCAN+rVV10": 1.564, "r²SCAN": 1.34, "PBEsol": 1.283, "LDA": 1.519, "one-shot HSE06": 1.242, "spread_as_percent_of_the_main_value": 21}, "the_compound's_usual_phase": "monoclinic (P2₁/c)", "the_film's_energy_over_that_phase's_crystal_meV_per_cation": {"r²SCAN+rVV10": 482.4, "r²SCAN": 413.4, "PBEsol": 395.6, "LDA": 468.5, "one-shot HSE06": 383.1}}, "r²SCAN+rVV10_stress": {"about": "The film's stress beyond its crystal's, as the mean of its two faces. It's positive where a face would shrink, and x is along the cell's first axis.", "surface_stress_N_per_m": {"xx": 4.41, "yy": 1.8, "xy": -1.36}}, "levels_eV": {"the_top's_vacuum_over_the_bottom's": {"r²SCAN+rVV10": 0.0, "r²SCAN": 0.0, "PBEsol": 0.0, "LDA": 0.0}, "about_the_edges": "Against the vacuum beside each face. The film's own edges are its last filled and first empty levels, wherever in the film they lie. The crystal's edges are those of the bulk, placed by the mean potential at the middle layers' cations, so they leave out surface states and confinement.", "the_film's_own_edges": {"r²SCAN+rVV10": {"top": {"ionisation_energy": 7.11, "electron_affinity": 2.88}, "bottom": {"ionisation_energy": 7.11, "electron_affinity": 2.88}, "gap": 4.23}, "one-shot HSE06": {"top": {"ionisation_energy": 7.86, "electron_affinity": 2.43}, "bottom": {"ionisation_energy": 7.86, "electron_affinity": 2.43}, "gap": 5.42}}, "the_crystal's_edges": {"r²SCAN+rVV10": {"top": {"ionisation_energy": 7.2, "electron_affinity": 3.06}, "bottom": {"ionisation_energy": 7.2, "electron_affinity": 3.06}, "gap": 4.15}, "one-shot HSE06": {"top": {"ionisation_energy": 7.93, "electron_affinity": 2.62}, "bottom": {"ionisation_energy": 7.93, "electron_affinity": 2.62}, "gap": 5.31}}}, "r²SCAN+rVV10_structure": {"about": "Coordinations are Hoppe's effective ones, with their weighted bond lengths. An anion's charge is Bader's, with its hydrogens'. A face's anions are those down to 1.2 Å under its outer layer of cations.", "space_group_within_0.05_A": "P-1", "its_cut_leaves_two_like_faces": true, "the_crystal": {"coordination": 6.7, "bond_A": 2.143, "bader_charge_e": 2.67, "anions": ["4 O on 3 cations at 2.10 Å, -1.31 e", "4 O on 4 cations at 2.21 Å, -1.36 e"]}, "layers_of_cations_from_the_top": {"coordination": [5.5, 6.7, 6.7, 6.7, 5.5], "bond_A": [2.115, 2.139, 2.14, 2.139, 2.115], "bader_charge_e": [2.63, 2.67, 2.67, 2.67, 2.63]}, "spacings_between_them_A": [2.832, 2.847, 2.846, 2.832], "their_changes_from_the_crystal's_percent": [-0.2, 0.3, 0.3, -0.2], "each_face's_anions_and_any_foreign_ones_inside": {"top": ["2 O on 2 cations at 2.01 Å, -1.26 e", "4 O on 3 cations at 2.16 Å, -1.34 e", "2 O on 4 cations at 2.22 Å, -1.35 e"], "bottom": ["2 O on 2 cations at 2.01 Å, -1.26 e", "4 O on 3 cations at 2.16 Å, -1.34 e", "2 O on 4 cations at 2.22 Å, -1.35 e"]}, "cell_A": [[7.328, 0.0, 0.0], [-3.15, 6.743, 0.0], [0.0, 0.0, 27.6]], "fractional_positions": {"O": "0.3347 0.2465 0.7456; 0.9773 0.3465 0.7361; 0.5297 0.9679 0.7335; 0.9572 0.8451 0.7269; 0.1817 0.6713 0.6873; 0.5835 0.5426 0.6859; 0.1203 0.1644 0.6687; 0.7547 0.2641 0.6638; 0.7110 0.9110 0.6443; 0.3488 0.0066 0.6371; 0.8973 0.6416 0.6289; 0.3044 0.4979 0.6222; 0.5356 0.3320 0.5838; 0.9404 0.1829 0.5769; 0.4865 0.8246 0.5698; 0.1354 0.9233 0.5606; 0.0623 0.5629 0.5430; 0.7132 0.6670 0.5348; 0.2606 0.3121 0.5242; 0.6632 0.1611 0.5186; 0.9009 0.9913 0.4814; 0.3035 0.8404 0.4758; 0.8508 0.4854 0.4652; 0.5017 0.5896 0.4570; 0.4286 0.2292 0.4393; 0.0775 0.3279 0.4302; 0.6237 0.9696 0.4231; 0.0284 0.8203 0.4161; 0.2596 0.6545 0.3777; 0.6666 0.5107 0.3710; 0.2152 0.1458 0.3629; 0.8531 0.2414 0.3557; 0.8092 0.8881 0.3362; 0.4438 0.9880 0.3313; 0.9804 0.6098 0.3141; 0.3822 0.4811 0.3127; 0.6067 0.3073 0.2731; 0.0342 0.1844 0.2665; 0.5866 0.8057 0.2638; 0.2293 0.9059 0.2544", "Zr": "0.2709 0.9937 0.7114; 0.8060 0.0525 0.7094; 0.2723 0.4297 0.7023; 0.8647 0.5399 0.6998; 0.6219 0.6446 0.6106; 0.1893 0.7144 0.6063; 0.6547 0.1197 0.5999; 0.2138 0.1849 0.5957; 0.9847 0.3057 0.5050; 0.5491 0.3778 0.5030; 0.0149 0.7746 0.4970; 0.5794 0.8469 0.4950; 0.3503 0.9675 0.4043; 0.9094 0.0327 0.4000; 0.3746 0.4382 0.3937; 0.9419 0.5077 0.3894; 0.6991 0.6124 0.3002; 0.2915 0.7226 0.2976; 0.7579 0.0996 0.2906; 0.2932 0.1588 0.2886"}}, "run_times": ["a crystal's r²SCAN+rVV10 relaxation in VASP, with steps from PET-MAD (12 atoms): 274 s on 16 vCPUs (AMD EPYC).", "a search of the faces with the learned potential PET-MAD, 2 runs (60 atoms): 219 to 366 s each on 16 vCPUs (AMD EPYC, Intel Xeon).", "a film's r²SCAN+rVV10 relaxation in VASP, with steps from PET-MAD (60 atoms): 709 s on 16 vCPUs (AMD EPYC).", "relaxations with the learned potential PET-MAD (60 atoms): 36 s on 8 vCPUs (AMD EPYC).", "a film's single points in VASP, in r²SCAN+rVV10, r²SCAN, PBEsol and the LDA, with Bader's charges by critic2 (60 atoms): 962 s on 16 vCPUs (Intel Xeon).", "a film's one-shot HSE06 single point in VASP, after one in r²SCAN+rVV10 (60 atoms): 1,140 s on 16 vCPUs (AMD EPYC).", "a crystal's single points in VASP, in r²SCAN+rVV10, r²SCAN, PBEsol and the LDA, with Bader's charges by critic2 (12 atoms): 274 s on 8 vCPUs (AMD EPYC).", "a crystal's one-shot HSE06 single point in VASP, after one in r²SCAN+rVV10, 2 runs (12 atoms): 165 to 197 s each on 8 vCPUs (AMD EPYC, Intel Xeon).", "a crystal's single points in VASP, in r²SCAN+rVV10, r²SCAN, PBEsol and the LDA, with Bader's charges by critic2 (12 atoms): 179 s on 16 vCPUs (AMD EPYC)."]}